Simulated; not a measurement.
{"formula": "Fe9Al15O32", "space_group": "C2", "property": "magnetic ground state among collinear orders", "method": {"name": "r²SCAN+U (U = 2.5 eV on Fe)", "program": "dft", "known_error": "On oxides and halides with a U in our tests, it told rightly whether a magnet has a net moment or is an antiferromagnet in 158 of 184, missed measured ordered moments by 0.3 μB on average, and gave an order to 10 of 11 that really have none. Its competing phases and elements may have used any of our builds. Put on one zero, their energies agreed within 0.13 meV per atom in nine of ten, but about one magnetic run in fifty ended in another state."}, "notes": ["The moments are spins alone, and a site's is that within a sphere whose radius is about 0.4 of its atom's shortest bond.", "A label such as Fe1 counts that element's sites, in the structure's order.", "In our tests on oxides, the gap in r²SCAN with a U missed measured ones by 0.5 eV on average, and was about as often too wide as too narrow.", "With a U, an order of the d orbitals can distort a crystal far more than it really does."], "caution": "Some of these results are doubtful; see the notes after them.", "values": {"magnetic_order": "antiferromagnetic", "kind_of_order_is_decided_in_this_method": true, "net_moment_μB_per_formula_unit": 0.0, "site_moments_μB": {"Fe1": [3.96, -3.96], "Fe3": [3.32, -3.32], "Fe4": [3.31, -3.31], "Fe5": [3.32, -3.32], "Fe2": [3.29, -3.29], "O1": [0.03, -0.03], "O4": [0.04, -0.04], "O14": [0.05, -0.05], "O16": [0.04, -0.04], "O15": [0.04, -0.04], "O13": [0.04, -0.04], "O3": [0.04, -0.04], "O2": [0.03, -0.03], "O5": [0.04, -0.04], "O6": [0.04, -0.04], "O7": [0.05, -0.05], "O8": [0.05, -0.05], "O9": [0.03, -0.03], "O10": [0.04, -0.04], "O11": [0.04, -0.04], "O12": [0.04, -0.04]}, "list_of_orders": [{"order": "the ground state's order (spins opposed in all of the Fe1–Fe4 pairs at 3.36 Å, all of the Fe1–Fe2 pairs at 3.37 Å, all of the Fe3–Fe3 pairs at 3.50 Å, all of the Fe3–Fe5 pairs at 3.52 Å, none at 3.54 Å and all at 3.59 Å)", "energy_meV_per_magnetic_atom": -24}, {"order": "spins opposed in all of the Fe1–Fe4 pairs at 3.36 Å, all of the Fe1–Fe2 pairs at 3.37 Å, none of the Fe3–Fe3 pairs at 3.50 Å, all of the Fe3–Fe5 pairs at 3.52 Å, none at 3.54 Å and all at 3.59 Å", "energy_meV_per_magnetic_atom": -23}, {"order": "spins opposed in none of the Fe1–Fe4 pairs at 3.36 Å, all of the Fe1–Fe2 pairs at 3.37 Å, all of the Fe3–Fe3 pairs at 3.50 Å, all of the Fe3–Fe5 pairs at 3.52 Å, all at 3.54 Å and all at 3.59 Å", "energy_meV_per_magnetic_atom": -23}, {"order": "parallel spins", "energy_meV_per_magnetic_atom": 0}]}, "structure": {"cell": {"a": 10.041, "b": 5.774, "c": 19.167, "beta": 100.48}, "sites": [["Fe", "2a", 0, 0, 0], ["Fe", "4c", 0.0305, 0.5056, 0.095], ["Fe", "4c", 0.0337, 0.0064, 0.5928], ["Fe", "4c", 0.212, 0.0122, 0.157], ["Fe", "4c", 0.2229, 0.5134, 0.6563], ["Al", "2b", 0, 0.5054, 0.5], ["Al", "4c", 0.0064, 0.2648, 0.7495], ["Al", "4c", 0.0057, 0.7647, 0.7485], ["Al", "4c", 0.1218, 0.5099, 0.3754], ["Al", "4c", 0.1309, 0.0089, 0.8736], ["Al", "4c", 0.2439, 0.5154, 0.2506], ["Al", "4c", 0.2499, 0.2522, 0.0007], ["Al", "4c", 0.2497, 0.2559, 0.4995], ["O", "4c", 0.0375, 0.0139, 0.1929], ["O", "4c", 0.0474, 0.5144, 0.6906], ["O", "4c", 0.0596, 0.5162, 0.2001], ["O", "4c", 0.0726, 0.0154, 0.6983], ["O", "4c", 0.0736, 0.2876, 0.4415], ["O", "4c", 0.0736, 0.7269, 0.4425], ["O", "4c", 0.0796, 0.2279, 0.9388], ["O", "4c", 0.0808, 0.7805, 0.9367], ["O", "4c", 0.1709, 0.2945, 0.3085], ["O", "4c", 0.1707, 0.7322, 0.3099], ["O", "4c", 0.1823, 0.2309, 0.8084], ["O", "4c", 0.183, 0.7947, 0.807], ["O", "4c", 0.1851, 0.5046, 0.5509], ["O", "4c", 0.1913, 0.0001, 0.0522], ["O", "4c", 0.2028, 0.5032, 0.0579], ["O", "4c", 0.2092, 0.0069, 0.5591]], "relaxed_in": "r²SCAN+U (U = 2.5 eV on Fe)", "starting_structure": "a calculated one from the Materials Project"}, "ground_state": {"method": "r²SCAN+U", "program": "dft", "energy_above_hull_meV_per_atom": 5}, "notes_on_the_results": {"notes": ["By their coarse meshes of k-points, the list's energies can be several meV off.", "The crystal's relaxation began in space group C2/m with 56 atoms in the primitive cell, and didn't keep that symmetry.", "Spins are opposed in all of the Fe1–Fe4 pairs at 3.36 Å and in all of the Fe1–Fe2 pairs at 3.37 Å.", "This is the lowest state found from 66 collinear starts. The list's distances and energies, per Fe, are from rougher runs with fewer k-points, on the structure relaxed from parallel spins. With the two compared states relaxed and with the full k-points, this state lies 24 meV per Fe below parallel spins. The list leaves out further states, from −23 up.", "The electrons with a U may settle in several states, and this is the lowest that a search found in this cell. The orbitals with a U have less symmetry than the starting structure, and the atoms were free to follow."]}}